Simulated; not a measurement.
{"formula": "Sr4LaO(BO3)3", "space_group": "Cm", "property": "orbital make-up of the electronic states", "method": {"name": "r²SCAN, with Löwdin's projections of the states", "program": "our DFT code", "known_error": "In our tests on 61 crystals, our DFT code and VASP agreed within 0.05 eV on a centre and 1 point on a share nine times in ten, but another choice of orbitals often changes a share by 10 to 60% of itself, and typically moves a centre by 0.1 eV, or by 0.3 for an early metal's d and 0.7 for a metal's p."}, "notes": ["Our DFT code projects the states on free atoms' orbitals, made orthogonal by Löwdin's method, and our own script averages over energy, so counts and shares are approximate.", "A shell's centre is the mean energy of the middle 80% of its filled states, over all its element's atoms, and its marks are the means around their 10% and 90% points. Its count includes its share of the bonds, so a formally empty shell has one too.", "What a shell has below the lowest energy that is counted, as in the 2s bands of N, O and F, is left out, so its count can be short.", "Energies are from the valence-band top, and states are counted down to −12 eV. A shell may have gaps between its marks, so its centre is a mean and needn't be a level. Weight in a distant band can pull a mark far out, and the centre too.", "The shares of the highest filled and the lowest empty state are means over any states that are degenerate with them. Those within 0.3 eV can differ, since a flatter band nearby can outweigh that state.", "The empty d shell of Sr is projected on for the shares, and not for the counts.", "The d shells of Sr and La are wide enough to take in part of the neighbours' states, so their weight in the filled states can be too high.", "The f shell of La is empty in the free atom, so its count is mixed in from other states, and its weight in the filled states depends much on the projection.", "r²SCAN puts the empty f levels of La too low, so their share of the lowest empty states can be too high.", "The remaining notes are on the crystal's structure and ground state.", "The gap in r²SCAN is typically 20 to 30% too narrow, by our tests."], "caution": "Some of these results are doubtful; see the notes after them.", "values": {"filled_shells": {"La 5d": {"electrons_per_atom": 1.1, "centre_eV": -2.0, "lower_mark_eV": -4.5, "upper_mark_eV": -0.7}, "La 4f": {"electrons_per_atom": 0.2, "centre_eV": -1.03, "lower_mark_eV": -3.3, "upper_mark_eV": -0.3}, "B 2p": {"electrons_per_atom": 1.0, "centre_eV": -3.92, "lower_mark_eV": -4.4, "upper_mark_eV": -3.3}, "O 2p": {"electrons_per_atom": 5.1, "centre_eV": -2.12, "lower_mark_eV": -4.7, "upper_mark_eV": -0.4}}, "shares_within_0.3_eV_of_the_valence_band_top_percent": {"O 2p": 94, "Sr 4d": 3, "La 5d": 1, "La 4f": 1, "the rest": 2}, "shares_within_0.3_eV_of_the_conduction_band_bottom_percent": {"Sr 4d": 22, "La 5d": 8, "O 2p": 4, "La 4f": 3, "B 2p": 1, "the rest": 62}, "shares_of_the_highest_filled_state_percent": {"O 2p": 96, "Sr 4d": 2, "the rest": 2}, "shares_of_the_lowest_empty_state_percent": {"Sr 4d": 16, "La 5d": 3, "La 4f": 2, "O 2p": 2, "B 2p": 1, "the rest": 77}}, "structure": {"cell": {"a": 8.447, "b": 16.645, "c": 3.819, "beta": 101.97}, "sites": [["Sr", "4b", 0, 0.1126, 0], ["Sr", "4b", 0.117, 0.3171, 0.3282], ["La", "2a", 0.3605, 0, 0.6739], ["B", "2a", 0.7344, 0, 0.3733], ["B", "4b", 0.3092, 0.1928, 0.7549], ["O", "2a", 0.1956, 0, 0.0952], ["O", "2a", 0.5665, 0, 0.2866], ["O", "4b", 0.1587, 0.1699, 0.5666], ["O", "4b", 0.3182, 0.4281, 0.417], ["O", "4b", 0.3275, 0.264, 0.9432], ["O", "4b", 0.4427, 0.1442, 0.7507]], "relaxed_in": "r²SCAN", "starting_structure": "a calculated one from the Open Quantum Materials Database"}, "ground_state": {"method": "r²SCAN", "program": "our DFT code", "energy_above_hull_meV_per_atom": 9, "magnetic_order": "none"}, "notes_on_the_results": {"notes": ["The rest of the states lies in shells that aren't named, such as most elements' outer s, or in no orbital, as between the atoms. At the conduction-band bottom it is so large that the named shells are a poor description. Most metals' empty p shells aren't projected on, so their neighbours' counts and shares take in part of that weight."]}, "run_times": {"this_property": ["Our DFT code, r²SCAN single point with density of states, 2 runs (18 atoms, 112 k-points, 960-point k-mesh for the density of states): 70 to 90 s each on 16 vCPUs (AMD EPYC).", "Of these, the runs added for the analysis of the shells (methods run: r²SCAN) used 19 vCPU-minutes.", "Of these, the runs added for the analysis of the band edges (methods run: r²SCAN) used 24 vCPU-minutes.", "A calculation may also rest on runs that weren't added for it."]}}